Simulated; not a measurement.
{"formula": "CaCrO(AsO4)", "space_group": "P2_12_12_1", "property": "band gap", "method": {"name": "HSE06, without phonons or spin–orbit coupling", "program": "dft", "known_error": "In our tests on 44 magnetic insulators of 3d metals, HSE06 missed the measured gap, mostly an edge of absorption, by 0.7 eV on average, and was usually too wide."}, "notes": ["Whether the gap is direct is judged in the zone of the magnetic cell, which is twice as large as the crystal's primitive cell and folds its bands.", "Excitations within a partly filled d shell can absorb light far below this gap.", "The remaining notes are on the crystal's structure and ground state.", "r²SCAN+U can choose the wrong magnetic order, or give one to a crystal that really has none."], "caution": "The crystal's structure or ground state is in some doubt; see the notes after the results.", "values": {"band_gap_eV": 3.64, "gap_type": "direct", "least_direct_gap_eV": 3.64, "sizes_of_the_largest_moments_within_atomic_spheres_μB": {"Cr": 2.39}}, "structure": {"cell": {"a": 5.898, "b": 7.33, "c": 8.861}, "sites": [["Ca", "4a", 0.0201, 0.2214, 0.164], ["Cr", "4a", 0.2473, 0.2543, 0.5039], ["As", "4a", 0.0151, 0.5723, 0.7174], ["O", "4a", 0.0032, 0.1241, 0.4058], ["O", "4a", 0.0066, 0.8833, 0.8956], ["O", "4a", 0.0752, 0.7384, 0.5936], ["O", "4a", 0.2387, 0.0946, 0.6943], ["O", "4a", 0.2473, 0.5594, 0.8307]], "relaxed_in": "r²SCAN+U (U = 1 eV on Cr)", "starting_structure": "a calculated one from the Materials Project"}, "ground_state": {"method": "r²SCAN+U", "program": "dft", "energy_above_hull_meV_per_atom": 68, "band_gap_eV": 2.09, "magnetic_order": "antiferromagnetic"}, "notes_on_the_results": {"notes": ["The remaining notes are on the crystal's structure and ground state.", "The crystal's relaxation moved far from the starting structure.", "In its magnetic order, a distortion shifts atoms by up to 0.02 Å, which is averaged out in the structure that is given."]}, "run_times": {"this_property": ["HSE06 single point with band energies (64 atoms, 8 k-points, bands at 4 k-points, spin-polarised): 2.6 min on 32 vCPUs (Intel Xeon)."]}}